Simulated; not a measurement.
{"formula": "SrRh2Zn", "space_group": "R-3m", "property": "Bader charges", "method": {"name": "r²SCAN, with Bader's analysis of the density", "program": "our DFT code", "known_error": "In our tests on over 100 crystals, our DFT code's and VASP's mean charges of an element differed by 0.01 e in the median, and by about 0.3 e at most, in perchlorates, where our DFT code's match a calculation with all the electrons."}, "notes": ["A Bader charge is not an oxidation state: in a salt it's usually smaller, and in an alloy it also counts how the atoms share the space.", "Our own script averages the atoms' charges, and gives any maximum of the density on a bond between two like atoms of a non-metal or metalloid to those atoms.", "Electrons between the atoms, as in an electride, count as an atom's unless the density has a maximum there."], "structure": {"cell": {"a": 4.404, "c": 15.841}, "sites": [["Sr", "3a", 0, 0, 0], ["Rh", "6c", 0, 0, 0.1799], ["Zn", "3b", 0, 0, 0.5]], "relaxed_in": "r²SCAN", "starting_structure": "a calculated one from the Alexandria database"}, "values": {"mean_charges_e": {"Sr": 1.39, "Rh": -0.75, "Zn": 0.12}, "mean_basin_volumes_Å3": {"Sr": 21.4, "Rh": 24.6, "Zn": 18.0}}, "ground_state": {"method": "r²SCAN", "program": "our DFT code", "energy_above_hull_meV_per_atom": 47, "magnetic_order": "none"}, "run_times": {"this_property": ["Our DFT code, r²SCAN single point with Bader charges (4 atoms, 2,560 k-points): 24 s on 4 vCPUs (AMD EPYC)."]}}